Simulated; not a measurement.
{"formula": "Ce2PmSm3N6", "space_group": "C2/m", "property": "orbital make-up of the electronic states", "method": {"name": "r²SCAN, with Löwdin's projections of the states", "program": "our DFT code", "known_error": "In our tests on 61 crystals, our DFT code and VASP agreed within 0.05 eV on a centre and 1 point on a share nine times in ten, but another choice of orbitals often changes a share by 10 to 60% of itself, and typically moves a centre by 0.1 eV, or by 0.3 for an early metal's d and 0.7 for a metal's p."}, "notes": ["Our DFT code projects the states on free atoms' orbitals, made orthogonal by Löwdin's method, and our own script averages over energy, so counts and shares are approximate.", "A shell's centre is the mean energy of the middle 80% of its filled states, over all its element's atoms, and its marks are the means around their 10% and 90% points. Its count includes its share of the bonds, so a formally empty shell has one too.", "What a shell has below the lowest energy that is counted, as in the 2s bands of N, O and F, is left out, so its count can be short.", "Energies are from the Fermi level, and states are counted down to −12 eV. A shell may have gaps between its marks, so its centre is a mean and needn't be a level. Weight in a distant band can pull a mark far out, and the centre too.", "Densities of states are of both spins, and are converged to about 5%, except beside narrow peaks and in dips. Those at the Fermi level are averaged over about 0.1 eV, so beside a steep edge they take in its tail.", "The rest of the states lies in shells that aren't named, such as most elements' outer s, or in no orbital, as between the atoms. Most metals' empty p shells aren't projected on, so their neighbours' counts and shares take in part of that weight.", "The d shells of Ce, Pm and Sm are wide enough to take in part of the neighbours' states, so their weight in the filled states and at the Fermi level can be too high.", "These states are calculated without spin–orbit coupling, which would split Ce 4f.", "The remaining notes are on the crystal's structure and ground state.", "Pm and Sm are calculated as trivalent, with their 4f electrons held in the core, so those moments and levels are left out. Their PAW files are pslibrary's, regenerated with an added f projector that was set by agreement with VASP.", "r²SCAN leaves the 4f electron of trivalent Ce at the Fermi level, which can make an insulator a metal. A partly filled 4f shell has several states in r²SCAN, and a calculation can end in one that is up to 0.1 eV per atom above the lowest.", "r²SCAN can give a metal moments that are too large, or that the real one lacks, and can choose the wrong order."], "caution": "The crystal's structure or ground state is in some doubt; see the notes after the results.", "values": {"filled_shells": {"Ce 5d": {"electrons_per_atom": 1.7, "centre_eV": -2.96, "lower_mark_eV": -4.1, "upper_mark_eV": -1.5}, "Ce 4f": {"electrons_per_atom": 1.0, "centre_eV": -1.14, "lower_mark_eV": -3.0, "upper_mark_eV": -0.1}, "Pm 5d": {"electrons_per_atom": 1.5, "centre_eV": -2.8, "lower_mark_eV": -4.0, "upper_mark_eV": -1.0}, "Sm 5d": {"electrons_per_atom": 1.5, "centre_eV": -2.8, "lower_mark_eV": -4.0, "upper_mark_eV": -1.2}, "N 2p": {"electrons_per_atom": 4.0, "centre_eV": -2.76, "lower_mark_eV": -3.9, "upper_mark_eV": -1.9}}, "states_at_the_fermi_level_per_eV_per_atom": 0.39, "mean_states_per_eV_per_atom_in_ranges_from_the_fermi_level": {"−1.5 to 0 eV": 0.11, "−0.3 to 0 eV": 0.39, "0 to 0.3 eV": 0.42, "0 to 1.5 eV": 1.41}, "shares_at_the_fermi_level_percent": {"Ce 4f": 65, "Sm 5d": 16, "Ce 5d": 8, "N 2p": 5, "Pm 5d": 5, "the rest": 1}, "states_at_the_fermi_level_per_eV_per_atom_of_its_element": {"Ce 5d": 0.18, "Ce 4f": 1.53, "Pm 5d": 0.25, "Sm 5d": 0.25, "N 2p": 0.041}}, "structure": {"cell": {"a": 6.199, "b": 10.736, "c": 6.202, "beta": 109.46}, "sites": [["Ce", "4g", 0, 0.3333, 0], ["Pm", "2a", 0, 0, 0], ["Sm", "2d", 0, 0.5, 0.5], ["Sm", "4h", 0, 0.1669, 0.5], ["N", "4i", 0.2569, 0, 0.7524], ["N", "8j", 0.2481, 0.3303, 0.7535]], "relaxed_in": "r²SCAN", "starting_structure": "a calculated one from the Alexandria database"}, "ground_state": {"method": "r²SCAN", "program": "our DFT code", "energy_above_hull_meV_per_atom": 0, "magnetic_order_without_the_4f_moments_of_Pm_and_Sm": "antiferromagnetic", "kind_of_order_is_decided_in_this_method": false}, "notes_on_the_results": {"notes": ["Within 1.5 eV of the Fermi level the density of states, per eV and atom and averaged over about 0.1 eV, is highest (3.10) at +1.15 eV. It stays above half of that from +0.83 to +1.38 eV. Unaveraged, it is under 0.002, as in a gap or a very light band, from about −1.48 to −0.98 eV.", "The remaining notes are on the crystal's structure and ground state.", "The magnetic order is undecided, since the lowest states are too close to rank with confidence."]}, "run_times": {"this_property": ["Our DFT code, r²SCAN single point with density of states (24 atoms, 147 k-points, 1,014-point k-mesh for the density of states, spin-polarised): 10 min on 16 vCPUs (Intel Xeon)."]}}